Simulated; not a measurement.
{"formula": "ZrGe0.65Si0.35O4", "space_group": "I4_1/a", "property": "random alloy", "of": {"alloy": "ZrGe1-xSixO4", "x": 0.35}, "method": {"name": "r²SCAN on a special quasirandom cell of 120 atoms, at 0 K and without the entropy of mixing; the gap is HSE06's without spin–orbit coupling, self-consistent on one k-point, plus what a dense mesh adds in the end members, and with degenerate band edges averaged", "program": "The DFT code, and icet 4.0 for the arrangement", "known_error": "In our tests on crystals other than halides to which it gave 4 to 6 eV, HSE06 missed 14 measured band gaps by 0.4 eV on average, nearly always too narrow, and 28 edges of absorption by as much, either way; in 15 alloys, mostly of tetrahedral semiconductors, its bowing was 0.2 eV off on average."}, "notes": ["A point with no name holds a band edge of an end member, and in the alloy may lie on a valley's slope.", "In our tests two codes' mixing energies differed by up to 1.3 meV per atom, which here would be 0.03 eV in the interaction parameter.", "The distances are means over each shared site's 4 nearest atoms.", "Our list of phases has no other structure of this formula, so none was compared.", "Coordinates of k are in the reciprocal axes of the conventional cell."], "values": {"band_gap_eV": 5.85, "band_gap_with_spin_orbit_eV": 5.85, "gap_type": "indirect", "valence_top_at": "Γ", "conduction_bottom_at": "near k = (0.55, 0.13, 0.02)", "least_direct_gap_eV": 6.09, "gaps_to_the_conduction_edge_at_other_points_eV": {"near k = (0.39, 0.39, 0.89)": 6.02, "near k = (0, 0, 0.64)": 6.14}, "bowing_at_this_x_eV": 0.16, "end_members_gaps_in_this_structure_eV": {"ZrGeO4": 5.78, "ZrSiO4": 5.98}, "mixing_energy_meV_per_atom": 3.9, "interaction_parameter_eV_per_shared_site": 0.102, "formation_energy_eV_per_atom": -2.99, "density_g_per_cm3": 5.72, "volume_Å3_per_atom": 10.27, "volume_above_vegards_law_percent": 0.1, "mean_nearest_neighbour_distances_Å": {"Ge–O": 1.77, "Si–O": 1.66}}, "structure": {"origin_choice": 2, "cell": {"a": 4.827, "c": 10.576}, "sites": [["Zr", "4a", 0, 0.25, 0.125], [{"Ge": 0.65, "Si": 0.35}, "4b", 0, 0.25, 0.625], ["O", "16f", 0.1667, 0.0138, 0.295]], "relaxed_in": "r²SCAN", "starting_structure": "one between the relaxed ZrGeO4 and ZrSiO4, both begun in the structure of ZrGeO4, which is a measured one from the Crystallography Open Database"}, "ground_state": {"method": "r²SCAN", "program": "dft", "energy_above_hull_meV_per_atom": 28}, "notes_on_the_results": {"notes": ["The bowing is of the gap from Γ to near k = (0.55, 0.13, 0.02), which is 5.78 eV in ZrGeO4 and 6.09 in ZrSiO4.", "Among measured and predicted phases the hull is of ZrGeO4 (I4_1/a) and ZrSiO4 (I4_1/amd), and lies 24 meV per atom below the end members in this structure, from which the mixing energy is taken.", "The structure is the supercell's average, in ZrGeO4's symmetry, and the atoms lie up to 0.09 Å from its sites. A learned potential took the relaxation's first steps, and DFT finished it.", "The formation energy is relative to ω-Zr (lower in r²SCAN than its usual form), diamond Ge, diamond Si and O₂ molecules."]}, "run_times": {"this_property": ["r²SCAN single point, 6 runs (12 atoms): from 7 s (75 k-points, spin-polarised) to 12 s (288 k-points) on 4 vCPUs, summing to 57 s.", "r²SCAN relaxation, 2 runs (12 atoms, 75 k-points, 5 steps): 7 to 9 s each on 4 vCPUs.", "r²SCAN relaxation (120 atoms, 2×2×2 k-mesh, 5 steps): 65 s on 16 vCPUs (AMD EPYC).", "r²SCAN single point with band energies, 7 runs (12 atoms): from 5 s (10 k-points, bands at 4 k-points) to 21 s (75 k-points, bands at 81 k-points) on 4 vCPUs, summing to 67 s.", "r²SCAN single point with band energies (120 atoms, 1 k-point, bands at 10 k-points): 51 s on 16 vCPUs (AMD EPYC).", "The learned potential PET-MAD, first guess at the structure, which DFT may not use (12 atoms): 16 s on 4 vCPUs (AMD EPYC).", "The learned potential PET-MAD, relaxations of the shaken end members, with the choice of their supercell (120 atoms): 34 s on 4 vCPUs (Intel Xeon).", "HSE06 single point with band energies, 4 runs (12 atoms, bands at 4 k-points): from 12 s (4×4×4 k-mesh) to 19 s (10 k-points) on 16 vCPUs (AMD EPYC), summing to 62 s.", "icet and the learned potential PET-MAD, search for a special quasirandom structure, and its relaxation to start DFT from (120 atoms): 42 s on 4 vCPUs (Intel Xeon).", "r²SCAN+SOC single point with band energies, 2 runs (12 atoms, 10 k-points, bands at 4 k-points): 9 to 10 s each on 4 vCPUs (AMD EPYC).", "HSE06 single point with unfolded bands (120 atoms, 1 k-point, bands at 4 k-points): 24 min on 16 vCPUs (AMD EPYC).", "Together these used 7.4 vCPU-hours.", "Its runs, timed or not, include those on its pure end members."]}}